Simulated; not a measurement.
{"formula": "PdAg6Au", "space_group": "P-6m2", "property": "Mössbauer parameters", "of": {"nucleus": "197Au"}, "method": {"name": "r²SCAN", "program": "dft", "known_error": "Those of linear gold(I) were 11 to 38% too small, and those of square-planar gold(III) up to 1.9 mm/s off, most of all where the measured one is near zero."}, "notes": ["Spin–orbit coupling is left out, which can move the gradients at and beside Au. In our tests it moved some heavy elements' by next to nothing, and Bi's in Bi₂Se₃ by over half."], "structure": {"cell": {"a": 5.752, "c": 4.742}, "sites": [["Pd", "1a", 0, 0, 0], ["Ag", "3j", 0.5003, 0.4997, 0], ["Ag", "3k", 0.8349, 0.1651, 0.5], ["Au", "1d", "1/3", "2/3", 0.5]], "relaxed_in": "r²SCAN", "starting_structure": "a calculated one from the Alexandria database"}, "values": {"sites": {"Au": {"isomer_shift_mm_per_s": null, "quadrupole_splitting_mm_per_s": 0.21, "Vzz_1e21_V_per_m2": 1.99, "asymmetry": 0, "Vzz_axis": "along c"}}}, "ground_state": {"method": "r²SCAN", "program": "dft", "energy_above_hull_meV_per_atom": 14, "magnetic_order": "none"}, "notes_on_the_results": {"notes": ["The parameters are for atoms at rest. Velocities are for the γ ray of 77.3 keV. The splitting has the sign of eQVzz, for the ground level's tabulated quadrupole moment Q of +547 mb (Stone, IAEA, INDC(NDS)-0833, 2021).", "At Au the isomer shift comes out as +1.22 mm/s.", "At Au, a coarser mesh of k-points changes the quadrupole splitting by 0.03 mm/s.", "By Löwdin's projections in the DFT code, Au's d orbitals hold 9.80 electrons, and dxy + dx²−y² − (dxz + dyz)/2 − dz² is −0.01, with z along the axis of Vzz. These counts move charge from anions to cations, so they compare only between sites with like neighbours, and to about 0.03 electron. A positive imbalance makes Vzz more positive, but uneven p orbitals, which aren't counted, often outweigh it.", "The isomer shift is against a source in Pt, from the density at the nucleus by a straight line that is fitted to the measured shifts of 12 sites. It misses those by nearly a fifth of their range, so the shift isn't given as a value.", "The remaining notes are on the crystal's structure and ground state.", "The crystal lies 14 meV per atom above another structure of this formula, one from Alexandria in space group P4/mmm."]}, "run_times": {"this_property": ["r²SCAN single point with electric field gradients (8 atoms, 3,332 k-points): 1.8 min on 4 vCPUs (Intel Xeon).", "r²SCAN single point with electric field gradients on a coarser k-mesh as a check (8 atoms, 1,694 k-points): 95 s on 4 vCPUs (Intel Xeon).", "r²SCAN single point (8 atoms, 891 k-points): 29 s on 4 vCPUs (AMD EPYC).", "Together these used 15 vCPU-minutes."]}}